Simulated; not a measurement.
{"formula": "CaLaPdGe2", "space_group": "C2/m", "property": "plasma frequency and Fermi velocity", "method": {"name": "r²SCAN", "program": "The DFT code and BoltzTraP2 26.3.1", "known_error": "In our tests on 28 metals, its plasma frequencies missed the measured ones by 13% in the median and were mostly too high, most of all in the magnets Fe and FeSn, at 1.7 and 2.6 times the measured."}, "notes": ["BoltzTraP2 interpolated the bands from 1876 irreducible k-points. The sums over the Fermi surface are at 300 K, without spin–orbit coupling. The plasma frequency is Drude's, unscreened. All electrons are taken to have one mean free path λ, which isn't calculated. Correlations that make electrons heavier are left out."], "caution": "The crystal's structure or ground state is in some doubt; see the notes after the results.", "structure": {"cell": {"a": 10.791, "b": 4.473, "c": 10.821, "beta": 118.11}, "sites": [["Ca", "4i", 0.0256, 0, 0.3396], ["La", "4i", 0.1936, 0, 0.1153], ["Pd", "4i", 0.2652, 0, 0.6512], ["Ge", "4i", 0.3651, 0, 0.4401], ["Ge", "4i", 0.4859, 0, 0.1133]], "relaxed_in": "r²SCAN", "starting_structure": "a calculated one from the Open Quantum Materials Database"}, "values": {"plasma_frequency_eV": 2.34, "rms_fermi_velocity_1e5_m_per_s": 3.46, "resistivity_times_mean_free_path_1e-16_ohm_m2": 34.1, "lowest_plasma_frequency_eV": 1.65, "highest_plasma_frequency_eV": 2.9, "resistivity_times_mean_free_path_along_best_axis_1e-16_ohm_m2": 26.3, "resistivity_times_mean_free_path_along_worst_axis_1e-16_ohm_m2": 59.6}, "ground_state": {"method": "r²SCAN", "program": "dft", "energy_above_hull_meV_per_atom": 63, "magnetic_order": "none"}, "notes_on_the_results": {"notes": ["The plasma frequency is 2.90 eV along b, 2.31 at 12° from the normal to the bc plane and 1.65 at 12° from c, with a root mean square of 2.34. On their own k-mesh, these sums have 0.40 states per eV and atom at the Fermi level.", "The resistivity times λ is 26.3 × 10⁻¹⁶ Ω m² along b, 30.2 at 13° from a and 59.6 at 13° from the normal to the ab plane, with a harmonic mean of 34.1.", "The remaining notes are on the crystal's structure and ground state.", "The crystal lies 63 meV per atom above another structure of this formula, one from OQMD in space group C2/m too but with its atoms arranged differently."]}, "run_times": {"this_property": ["r²SCAN single point with band energies, 8 runs (10 atoms, 240 k-points): from 22 s (bands at 320 k-points) to 47 s (bands at 707 k-points) on 16 vCPUs (Intel Xeon), summing to 4.2 min.", "BoltzTraP2, band interpolation and Boltzmann transport, 4 runs (10 atoms, 6 bands): from 2 s (128 irreducible k-points) to 14 s (1,876 irreducible k-points) on 4 vCPUs (Intel Xeon), summing to 23 s.", "Together these used 70 vCPU-minutes."]}}